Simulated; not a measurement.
{"formula": "CdAlNpO6", "space_group": "P-31c", "property": "refractive index and optical absorption", "method": {"name": "r²SCAN by independent particles, moved to HSE06's gap, without excitons, local fields, phonons or spin–orbit coupling", "program": "dft", "known_error": "In our tests on 54 crystals with direct gaps over 1.2 eV, it missed the refractive index measured below the gap by 3% on average, while Abbe numbers were about a quarter too high, and absorption near the edge was often only half the measured."}, "notes": ["The onsets share the error of HSE06's gap. In our three tests on gaps that end in an empty f level, HSE06 without spin–orbit coupling lay 0 to 1.1 eV above the measured optical gap.", "The remaining notes are on the crystal's structure and ground state.", "Where empty 5f levels set the gap, that in r²SCAN can be far narrower than a hybrid functional's, and we haven't tested it against measurement.", "With spin–orbit coupling a gap in r²SCAN is usually too narrow, so it needn't be nearer the real one than the gap without."], "caution": "Some of these results are doubtful; see the notes after them.", "structure": {"cell": {"a": 5.208, "c": 9.512}, "sites": [["Cd", "2b", 0, 0, 0], ["Al", "2c", "1/3", "2/3", 0.25], ["Np", "2d", "2/3", "1/3", 0.25], ["O", "12i", 0.0154, 0.3696, 0.1412]], "relaxed_in": "r²SCAN", "starting_structure": "a calculated one from the Alexandria database"}, "values": {"refractive_index_at_long_wavelengths": 2.19, "electronic_permittivity": 4.78, "refractive_index_at_589_nm": 2.3, "refractive_index_at_589_nm_by_polarisation": {"across c": 2.36, "along c": 2.15}, "birefringence_at_long_wavelengths": 0.182, "birefringence_at_589_nm": 0.21, "abbe_number": null, "onset_of_direct_absorption_at_1_per_μm_eV": 2.72, "onset_above_band_gap_eV": 0.1, "onset_of_direct_absorption_at_10_per_μm_eV": 3.76, "direct_absorption_at_589_nm_per_μm": 0, "efficiency_of_an_ideal_solar_cell_0.5_μm_thick_by_direct_absorption_percent": 7.8}, "ground_state": {"method": "r²SCAN", "program": "dft", "energy_above_hull_meV_per_atom": 116, "magnetic_order": "none"}, "notes_on_the_results": {"notes": ["Every transition is moved up by 1.63 eV, which makes the least direct gap 2.71 eV, as in HSE06. The band gap in HSE06 is 2.62 eV, and without phonons nothing is absorbed between the two.", "The transition across r²SCAN's least direct gap, at M, is weak: its Kane energy 2|p|²/m is 0.02 eV, as a mean over polarisations (0.03 across c and 0.00 along c). No transition at that point up to 3.0 eV higher has a mean Kane energy of 1 eV.", "Some polarisation reaches 1 per μm at 2.71 eV, and at 2.83 eV all of them do, a spread of 0.12 eV. By axis, it is first reached at 2.71 eV across c and 2.83 eV along c.", "Up to 10 eV, the mean ε₂, smoothed by 0.1 eV, has peaks of 0.80 at 3.0 eV, 4.6 at 4.7 eV, 3.1 at 5.9 eV and 7.5 at 7.0 eV.", "The mean index rises by 0.1171 from 656 to 486 nm, for an Abbe number of 11.1, which doesn't count, since the crystal absorbs at or near those wavelengths.", "Sunlight (AM1.5G) offers 4.8 mA/cm² above the band gap of 2.62 eV, of which a film 500 nm thick on a mirror, with no reflection at its front, absorbs 3.6 by direct transitions. With only the radiative loss of a perfect absorber with that gap, a film's efficiency would be 7.8%. That is as uncertain as the absorption near the edge.", "The shift exceeds the gap that it corrects, so the strength of the absorption near the edge is uncertain. With an empty 5f shell, the real absorption can begin far under HSE06's gap. UO₃'s begins about 1 eV under it (Wei et al., Chem. Sci. 16, 6744, 2025), and uranyl salts absorb from 2.5 eV (Skrodzki et al., Sci. Rep. 8, 11629, 2018), though our HSE06 gives UO₂F₂ a gap of 5.0 eV. If p, d or f levels of Np form a band edge, spin–orbit coupling mixes them, which can brighten a weak or forbidden transition, though not one that parity forbids, and can shrink the spread between polarisations. r²SCAN misplaces the f levels of Np, so the transitions from or to them are unreliable.", "Spin–orbit coupling, which is left out, narrows the least direct gap by 0.22 eV, and may move the onsets by as much."]}, "run_times": {"this_property": ["HSE06 single point with band energies (18 atoms, 75 k-points, bands at 3 k-points): 44 s on 16 vCPUs (AMD EPYC).", "r²SCAN single point with independent-particle optics, 2 runs (18 atoms, 75 k-points): 28 s (1 k-point for the optics, 47 empty bands) and 4.5 min (75 empty bands, k·p interpolation between the k-points) on 4 vCPUs (Intel Xeon).", "Together these used 31 vCPU-minutes."]}}